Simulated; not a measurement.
{"formula": "RbTl(SH)2", "space_group": "I4/m", "property": "relaxed structure and formation energy", "method": {"name": "r²SCAN", "program": "our DFT code", "known_error": "On compounds other than oxides and halides in our tests, it missed measured formation enthalpies by 0.06 eV per atom and volumes by 1.6% on average. Its competing phases and elements may have used any of our builds. Put on one zero, their energies agreed within 0.13 meV per atom in nine of ten, but about one magnetic run in fifty ended in another state."}, "notes": ["The values with spin–orbit coupling rest on a further run, with no atom moved. All the others leave it out. In our tests on six compounds, our DFT code and VASP differed by 0.01 eV per atom on average in the coupling's effect on the formation energy.", "The hull is built from a list of measured and predicted phases of these elements, in the same method. Most of those were relaxed by a learned potential and then loosely by DFT, which in a few left the potential's cell as it was.", "Without spin–orbit coupling, which lowers free atoms of Tl, Pb, Bi and Po, the cohesive energy is too high.", "The formation energy leaves out zero-point energy, which matters with so much hydrogen.", "Our list of phases has no other structure of this formula, so none was compared.", "The gap in r²SCAN is typically 20 to 30% too narrow, by our tests.", "With spin–orbit coupling a gap in r²SCAN is usually too narrow, so it needn't be nearer the real one than the gap without."], "structure": {"cell": {"a": 7.714, "c": 8.996}, "sites": [["Rb", "4d", 0, 0.5, 0.25], ["Tl", "4e", 0, 0, 0.2062], ["H", "8h", 0.2474, 0.3929, 0], ["S", "8h", 0.2175, 0.746, 0]], "relaxed_in": "r²SCAN", "before_relaxation": {"source": "a calculated one, made by putting other elements into a structure from the Materials Project or the Crystallography Open Database and relaxing it with the learned potential PET-OMat", "space_group": "I4/m", "cell": {"a": 7.998, "c": 9.29}, "sites": [["Rb", "4d", 0, 0.5, 0.25], ["Tl", "4e", 0, 0, 0.1961], ["H", "8h", 0.2468, 0.3638, 0], ["S", "8h", 0.1947, 0.7409, 0]]}}, "values": {"formation_energy_eV_per_atom": -0.604, "energy_above_hull_meV_per_atom": 4, "cohesive_energy_eV_per_atom": 2.84, "band_gap_eV": 2.39, "gap_is_direct": true, "least_direct_gap_eV": 2.39, "density_g_per_cm3": 4.42, "volume_Å3_per_atom": 22.31, "magnetic_order": "none", "formation_energy_with_spin_orbit_eV_per_atom": -0.58, "band_gap_with_spin_orbit_eV": 2.13, "least_direct_gap_with_spin_orbit_eV": 2.13, "dimensions_of_bonding": 3, "is_polar": false, "nearest_neighbours_Å": {"H–S": 1.35, "Tl–S": 3.18, "Rb–S": 3.39}, "neighbours": {"Rb": "8 S (4 at 3.39 and 4 at 3.69 Å) and 4 Tl at 3.88 Å [distorted RbS₈ cube]", "Tl": "4 S at 3.18 Å, 1 Tl at 3.71 Å and 4 Rb at 3.88 Å", "H": "1 S at 1.35 Å, facing 1 S at 2.73 Å (S–H···S 177°)", "S": "1 H at 1.35 Å, 2 Tl at 3.18 Å and 4 Rb (2 at 3.39 and 2 at 3.69 Å)"}, "lowest_mixture_of_other_formulas": [{"formula": "RbSH", "space_group": "P2_1/m", "share_of_atoms": 0.5, "formation_energy_eV_per_atom": -0.905, "structure_is_from": "the Materials Project"}, {"formula": "TlSH", "space_group": "Pbcm", "share_of_atoms": 0.5, "formation_energy_eV_per_atom": -0.31, "structure_is_from": "OQMD"}], "energy_above_that_mixture_meV_per_atom": 4}, "notes_on_the_results": {"notes": ["DFT reaches this structure both by itself and after a learned potential has taken the relaxation's first steps. No distortion of lower symmetry was looked for, except any that an order of spins or orbitals brings, so the crystal may be unstable against one.", "Through its 4 S, Tl shares a face with 1 Tl. That count leaves out Rb.", "The formation energy is relative to bcc Rb, hcp Tl, H₂ molecules and orthorhombic S₈.", "No moments survive from a start with parallel spins.", "The band gap is direct, at the zone-boundary point k = (0, 0, 1). Here k is in the reciprocal axes of the conventional cell."]}, "run_times": {"relaxation_and_ground_state": ["Our DFT code, r²SCAN single point, 4 runs (12 atoms): from 9 s (3×3×3 k-mesh) to 19 s (32 k-points, spin-polarised) on 4 vCPUs (Intel Xeon), summing to 64 s.", "Our DFT code, r²SCAN relaxation, 2 runs (12 atoms): 16 s (3×3×3 k-mesh, 6 steps) and 19 s (45 k-points, 7 steps) on 4 vCPUs (Intel Xeon).", "Our DFT code, r²SCAN single point with band energies, 2 runs (12 atoms, 45 k-points): 9 s (bands at 3 k-points) and 15 s (bands at 44 k-points) on 4 vCPUs (Intel Xeon).", "Our DFT code, r²SCAN+SOC single point with band energies, 2 runs (12 atoms, 3×3×3 k-mesh): 5 s (bands at 8 k-points) and 9 s (with a search for the band edges over many further k-points) on 16 vCPUs (Intel Xeon).", "Together these used 12 vCPU-minutes."]}}